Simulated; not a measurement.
{"formula": "VRuRhZn", "space_group": "F-43m", "property": "plasma frequency and Fermi velocity", "method": {"name": "r²SCAN", "program": "The DFT code and BoltzTraP2 26.3.1", "known_error": "In our tests on 28 metals, its plasma frequencies missed the measured ones by 13% in the median and were mostly too high, most of all in the magnets Fe and FeSn, at 1.7 and 2.6 times the measured."}, "notes": ["BoltzTraP2 interpolated the bands from 328 irreducible k-points. The sums over the Fermi surface are at 300 K, without spin–orbit coupling. The plasma frequency is Drude's, unscreened. All electrons are taken to have one mean free path λ, which isn't calculated. Correlations that make electrons heavier are left out."], "structure": {"cell": {"a": 5.961}, "sites": [["V", "4a", 0, 0, 0], ["Ru", "4c", 0.25, 0.25, 0.25], ["Rh", "4d", 0.75, 0.75, 0.75], ["Zn", "4b", 0.5, 0.5, 0.5]], "relaxed_in": "r²SCAN", "starting_structure": "a calculated one from the Alexandria database"}, "values": {"plasma_frequency_eV": 1.8, "rms_fermi_velocity_1e5_m_per_s": 3.68, "resistivity_times_mean_free_path_1e-16_ohm_m2": 60.4}, "ground_state": {"method": "r²SCAN", "program": "dft", "energy_above_hull_meV_per_atom": 19, "magnetic_order": "none"}, "notes_on_the_results": {"notes": ["On their own k-mesh, these sums have 0.12 states per eV and atom at the Fermi level.", "The remaining notes are on the crystal's structure and ground state.", "The crystal lies 19 meV per atom above another structure of this formula, one from our own calculations in space group P4/nmm."]}, "run_times": {"this_property": ["r²SCAN single point with band energies, 5 runs (4 atoms, 1,024 k-points): from 6 s (bands at 56 k-points) to 16 s (bands at 320 k-points) on 4 vCPUs (AMD EPYC), summing to 59 s.", "BoltzTraP2, band interpolation and Boltzmann transport, 3 runs (4 atoms, 6 bands): from 7 s (56 irreducible k-points) to 8 s (328 irreducible k-points) on 4 vCPUs (AMD EPYC), summing to 22 s.", "Together these used 5.4 vCPU-minutes."]}}